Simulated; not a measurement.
{"formula": "Sc4Nb2Sn3N3", "space_group": "C2/c", "property": "Bader charges", "method": {"name": "r²SCAN, with Bader's analysis of the density", "program": "our DFT code", "known_error": "In our tests on over 100 crystals, our DFT code's and VASP's mean charges of an element differed by 0.01 e in the median, and by about 0.3 e at most, in perchlorates, where our DFT code's match a calculation with all the electrons."}, "notes": ["A Bader charge is not an oxidation state: in a salt it's usually smaller, and in an alloy it also counts how the atoms share the space.", "Our own script averages the atoms' charges, and gives any maximum of the density on a bond between two like atoms of a non-metal or metalloid to those atoms.", "Electrons between the atoms, as in an electride, count as an atom's unless the density has a maximum there.", "The values leave out spin–orbit coupling."], "structure": {"cell": {"a": 9.806, "b": 5.701, "c": 14.39, "beta": 102.86}, "sites": [["Sc", "8f", 0.111, 0.0841, 0.084], ["Sc", "8f", 0.2226, 0.0828, 0.416], ["Nb", "8f", 0.0552, 0.4202, 0.9231], ["Sn", "4e", 0, 0.8982, 0.25], ["Sn", "8f", 0.1587, 0.4229, 0.2502], ["N", "4c", 0.25, 0.25, 0], ["N", "8f", 0.0862, 0.2416, 0.5001]], "relaxed_in": "r²SCAN", "starting_structure": "a calculated one from the Open Quantum Materials Database"}, "values": {"mean_charges_e": {"Sc": 1.59, "Nb": 1.11, "Sn": -0.97, "N": -1.9}, "mean_basin_volumes_Å3": {"Sc": 10.3, "Nb": 15.8, "Sn": 28.1, "N": 13.0}}, "ground_state": {"method": "r²SCAN", "program": "our DFT code", "energy_above_hull_meV_per_atom": 93, "magnetic_order": "none"}, "run_times": {"this_property": ["Our DFT code, r²SCAN single point with Bader charges (24 atoms, 243 k-points): 46 s on 16 vCPUs (Intel Xeon)."]}}